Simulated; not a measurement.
{"formula": "La5NS4", "space_group": "R-3m", "property": "band gap", "method": {"name": "HSE06, without phonons or spin–orbit coupling", "program": "dft", "known_error": "In our tests HSE06 closed several narrow gaps, of up to 0.3 eV, and an optical one of 0.75 eV. A zero can also be false where the real crystal has a lower symmetry."}, "notes": ["The calculation keeps the crystal's symmetry, so it could miss a gap that needs orbitals or charges to order, or atoms to pair."], "values": {"band_gap_eV": 0.0}, "structure": {"cell": {"a": 4.029, "c": 51.166}, "sites": [["La", "3a", 0, 0, 0], ["La", "6c", 0, 0, 0.1935], ["La", "6c", 0, 0, 0.4022], ["N", "3b", 0, 0, 0.5], ["S", "6c", 0, 0, 0.1037], ["S", "6c", 0, 0, 0.2987]], "relaxed_in": "r²SCAN", "starting_structure": "a calculated one, made by putting other elements into a structure from the Materials Project or the Crystallography Open Database and relaxing it with the learned potential PET-OMat"}, "ground_state": {"method": "r²SCAN", "program": "dft", "energy_above_hull_meV_per_atom": 24, "band_gap_eV": 0.0, "magnetic_order": "none"}, "run_times": {"this_property": ["HSE06 single point with band energies (10 atoms, 100 k-points, bands at 7 k-points): 42 s on 16 vCPUs (AMD EPYC)."]}}